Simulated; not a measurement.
{"formula": "Cs3Cd2MnBr9", "space_group": "P-3m1", "property": "effective masses", "method": {"name": "r²SCAN+U+rVV10 without spin–orbit coupling or phonons, as the bare bands' conductivity masses, averaged over each edge's carriers at 300 K", "program": "The DFT code and BoltzTraP2 26.3.1", "known_error": "We have no test on magnets, whose masses depend strongly on the functional and the U."}, "notes": ["A carrier's mass is the harmonic mean over directions.", "The distance to the next band is the least at one k-point, among the states within 0.1 eV of the edge.", "The masses are averaged over magnetic domains.", "The moments are held in their order, which a real crystal may have lost at 300 K. Another order, even of nearly the same energy, can halve or double a heavy mass.", "These masses can depend strongly on the U, and with the same U two codes differed by a quarter in one of our tests. Real carriers in such a crystal may hop as small polarons, which are left out.", "The remaining notes are on the crystal's structure and ground state.", "In our tests on five chlorides and bromides, the gap in r²SCAN with a U was up to 1.5 eV too narrow.", "r²SCAN+U+rVV10 can choose the wrong magnetic order, or give one to a crystal that really has none."], "structure": {"cell": {"a": 7.709, "c": 9.443}, "sites": [["Cs", "1a", 0, 0, 0], ["Cs", "2d", "1/3", "2/3", 0.3328], ["Cd", "2d", "1/3", "2/3", 0.8293], ["Mn", "1b", 0, 0, 0.5], ["Br", "3e", 0.5, 0, 0], ["Br", "6i", 0.164, 0.836, 0.6632]], "relaxed_in": "r²SCAN+U+rVV10 (U = 1.7 eV on Mn)", "starting_structure": "a calculated one from the Alexandria database"}, "values": {"electron_mass_mₑ": 0.24, "electron_masses_by_direction_mₑ": {"in the ab plane": 0.23, "along c": 0.25}, "electron_density_of_states_mass_mₑ": 0.23, "effective_density_of_conduction_states_at_300_K_per_cm3": 2.8e+18, "distance_to_the_next_conduction_band_of_its_spin_eV": 1.71, "hole_mass_mₑ": 0.69, "hole_masses_by_direction_mₑ": {"in the ab plane": 0.67, "along c": 0.73}, "hole_density_of_states_mass_mₑ": 1.4, "effective_density_of_valence_states_at_300_K_per_cm3": 4.3e+19, "distance_to_the_next_valence_band_of_its_spin_eV": 0.18}, "ground_state": {"method": "r²SCAN+U+rVV10", "program": "dft", "energy_above_hull_meV_per_atom": 20, "magnetic_order": "antiferromagnetic"}, "notes_on_the_results": {"notes": ["The magnetic cell is twice as large as the crystal's primitive cell. That folds the bands, so the next band can be the same one, brought from another wavevector."]}, "run_times": {"this_property": ["r²SCAN+U+rVV10 single point with band energies, 7 runs (30 atoms, 72 k-points, spin-polarised): from 32 s (bands at 20 k-points) to 6.8 min (bands at 253 k-points) on 16 vCPUs, summing to 26 min.", "BoltzTraP2, band interpolation and Boltzmann transport (30 atoms, 14 bands, 464 irreducible k-points): 11 s on 4 vCPUs (Intel Xeon).", "Together these used 7.0 vCPU-hours."]}}